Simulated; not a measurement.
{"formula": "Cu2AuPS4", "space_group": "I-42m", "property": "orbital make-up of the electronic states", "method": {"name": "r²SCAN, with Löwdin's projections of the states", "program": "our DFT code", "known_error": "In our tests on 61 crystals, our DFT code and VASP agreed within 0.05 eV on a centre and 1 point on a share nine times in ten, but another choice of orbitals often changes a share by 10 to 60% of itself, and typically moves a centre by 0.1 eV, or by 0.3 for an early metal's d and 0.7 for a metal's p."}, "notes": ["Our DFT code projects the states on free atoms' orbitals, made orthogonal by Löwdin's method, and our own script averages over energy, so counts and shares are approximate.", "A shell's centre is the mean energy of the middle 80% of its filled states, over all its element's atoms, and its marks are the means around their 10% and 90% points. Its count includes its share of the bonds, so a formally empty shell has one too.", "Energies are from the valence-band top, and states are counted down to −12 eV, or −17 for P 3p and S 3p. A shell may have gaps between its marks, so its centre is a mean and needn't be a level. Weight in a distant band can pull a mark far out, and the centre too.", "The shares of the highest filled and the lowest empty state are means over any states that are degenerate with them. Those within 0.3 eV can differ, since a flatter band nearby can outweigh that state.", "These states are calculated without spin–orbit coupling, which would split Au 5d.", "The remaining notes are on the crystal's structure and ground state.", "r²SCAN puts Cu's and Ag's filled d levels too high, so such a compound's gap is typically 0.6 to 1.1 eV too narrow, and can close."], "caution": "Some of these results are doubtful; see the notes after them.", "structure": {"cell": {"a": 5.42, "c": 9.953}, "sites": [["Cu", "4d", 0, 0.5, 0.25], ["Au", "2a", 0, 0, 0], ["P", "2b", 0, 0, 0.5], ["S", "8i", 0.2173, 0.2173, 0.3738]], "relaxed_in": "r²SCAN", "starting_structure": "a calculated one from the Alexandria database"}, "values": {"filled_shells": {"Cu 3d": {"electrons_per_atom": 9.8, "centre_eV": -2.02, "lower_mark_eV": -4.0, "upper_mark_eV": -0.9}, "Au 5d": {"electrons_per_atom": 9.7, "centre_eV": -3.55, "lower_mark_eV": -5.5, "upper_mark_eV": -1.5}, "P 3p": {"electrons_per_atom": 2.8, "centre_eV": null, "lower_mark_eV": null, "upper_mark_eV": -3.0}, "S 3p": {"electrons_per_atom": 4.6, "centre_eV": -4.51, "lower_mark_eV": -7.4, "upper_mark_eV": -0.9}}, "shares_within_0.3_eV_of_the_valence_band_top_percent": {"S 3p": 48, "Cu 3d": 31, "Au 5d": 15, "P 3p": 1, "the rest": 4}, "shares_within_0.3_eV_of_the_conduction_band_bottom_percent": {"S 3p": 24, "Cu 3d": 3, "Au 5d": 3, "P 3p": 1, "the rest": 69}, "shares_of_the_highest_filled_state_percent": {"S 3p": 53, "Cu 3d": 26, "Au 5d": 18, "the rest": 2}, "shares_of_the_lowest_empty_state_percent": {"S 3p": 15, "Au 5d": 3, "Cu 3d": 2, "the rest": 79}}, "ground_state": {"method": "r²SCAN", "program": "our DFT code", "energy_above_hull_meV_per_atom": 59, "magnetic_order": "none"}, "notes_on_the_results": {"notes": ["Part of P 3p lies far down, among the s bands, which pull its lower mark down to −14.6 eV, and can pull its centre too, which comes out at −8.53 eV, so neither is given as a value.", "The rest of the states lies in shells that aren't named, such as most elements' outer s, or in no orbital, as between the atoms. At the conduction-band bottom it is so large that the named shells are a poor description. Most metals' empty p shells aren't projected on, so their neighbours' counts and shares take in part of that weight."]}, "run_times": {"this_property": ["Our DFT code, r²SCAN single point with density of states (8 atoms, 6×6×6 k-mesh, 12×12×12 k-mesh for the density of states): 15 s on 16 vCPUs (AMD EPYC)."]}}